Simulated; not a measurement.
{"formula": "Ti3Rh4Ga", "space_group": "Pmma", "property": "optical response and colour of a metal", "method": {"name": "r²SCAN", "program": "dft", "known_error": "In our tests on 21 metals, its reflectance near 633 nm missed the measured one by 4 percentage points in the median, but by 19 to 28 in copper, TiN and AuAl₂, and in an earlier test by 38 in VN."}, "notes": ["The spectrum is that of independent particles, without local fields or spin–orbit coupling. The free electrons' damping isn't calculated, but taken as 0.1 eV. The transitions between bands are smeared by 0.1 eV, and their lifetimes, which would smooth peaks and dips, are left out.", "A reflectance is a flat surface's at normal incidence, and the colour is that of its mirror reflection in daylight. They and ε are means over polarisations. The film is free-standing and has that mean ε, and the sunlight is AM1.5G. The sphere is far smaller than the wavelength, and a value for a range is a mean over photon energy. The dip is the lowest clear local minimum from 390 to 750 nm, and its place is only rough.", "The lowest plasmon is taken as the first energy at which ε₁ rises through zero with an ε₂ under 2, or under 5 if that zero is sharp. The strongest peak of energy loss can lie far higher. Over 8 eV ε₁ often grazes zero, so the plasmon can be many eV wide, and another zero could have counted. Its energy hasn't been tested against measurement."], "structure": {"cell": {"a": 8.852, "b": 5.848, "c": 4.462}, "sites": [["Ti", "2a", 0, 0, 0], ["Ti", "2e", 0.25, 0, 0.4636], ["Ti", "2f", 0.25, 0.5, 0.4459], ["Rh", "4h", 0, 0.247, 0.5], ["Rh", "4k", 0.25, 0.25, 0.9466], ["Ga", "2b", 0, 0.5, 0]], "relaxed_in": "r²SCAN", "starting_structure": "a calculated one from the Alexandria database"}, "values": {"unscreened_plasma_energy_of_free_electrons_eV": 3.2, "least_unscreened_plasma_energy_over_polarisations_eV": 1.98, "polarisation_of_plasmon_and_onset": "along a", "lowest_plasmon_eV": 12.34, "interband_onset_eV": null, "reflectance_percent": {"450 nm": 51, "550 nm": 47, "633 nm": 46, "650 nm": 46}, "permittivity_at_633_nm": {"ε1": 7.6, "ε2": 17}, "dip_in_reflectance": {"wavelength_nm": 630, "reflectance_percent": 46}, "interband_ε2": {"0.5 eV": 67, "0.75 eV": 44, "1 eV": 34, "1.25 eV": 29, "1.5 eV": 25, "2 eV": 17, "3 eV": 24, "5 eV": 12}, "colour_CIELAB": {"L*": 74, "a*": 0, "b*": -4, "C*": 4}, "sunlight_absorbed_by_an_opaque_piece_percent": 45, "daylight_through_a_10_nm_film_percent": 23, "width_of_hyperbolic_range_eV": 0.0, "absorption_of_a_small_sphere_in_water_um2_per_um3": {"400 to 700 nm": 9.3, "700 to 1350 nm": 5.5}, "mean_interband_ε2_from_800_to_2500_nm": 37}, "ground_state": {"method": "r²SCAN", "program": "dft", "energy_above_hull_meV_per_atom": 47, "magnetic_order": "none"}, "notes_on_the_results": {"notes": ["The free electrons' plasma energy is 3.20 eV (3.8 along a, 2.0 along b and 3.5 along c). The plasmon is given for light polarised along a, where the crystal conducts best. That polarisation's ε₁ first rises through zero at 1.38 eV, but with an ε₂ of 21 that is too damped to count as a plasmon. The lowest zero that is sharp, or has little loss, is the plasmon at 12.34 eV.", "Up to 8 eV, the mean ε₂ of the transitions between bands has a local peak of 24 at 3.3 eV. For light polarised along a, the ε₂ of the transitions between bands is already over 1 at 0.3 eV, the lowest energy that is looked at, so no onset is given. A clear window, in which it stays under 1 just above the plasmon, is looked for only where the plasmon lies under 5 eV.", "At 633 nm, depending on the polarisation, it reflects 44% along a, 51% along b and 43% along c, a contrast of 7 points by the unrounded values.", "The absorption of a small sphere of it in water has no strong, clear peak between 0.5 and 5 eV, but rises to 41 μm² per μm³ by 5 eV. The sphere's plasmon needs ε₁ near −3.5 and a small ε₂.", "From 0.3 eV, the lowest energy that is looked at, to 1.50 eV, ε₁ is negative for one polarisation and positive for another, and that is the widest of several such stretches. But to count as hyperbolic it has to be larger in size than ε₂ in both, and no such range is 0.05 eV wide. Within that stretch it comes nearest at 0.72 eV, where ε is −24 + 52i along a, 21 + 38i along b and −29 + 55i along c."]}, "run_times": {"this_property": ["r²SCAN single point with independent-particle optics (16 atoms, 280 k-points, 140-point k-mesh for the optics, 261 bands, k·p interpolation between the k-points): 40 s on 16 vCPUs (AMD EPYC)."]}}